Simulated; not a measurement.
{"formula": "CrH", "space_group": "P6_3/mmc", "property": "the thermal expansion, the Grüneisen parameter, and the volume and bulk modulus when warm", "method": {"name": "quasi-harmonic phonons, starting from the crystal as relaxed in r²SCAN", "program": "The DFT code; the learned potential PET-OMat", "settings": {"functional": "r2SCAN", "axes": false}, "run_in": "r²SCAN", "in_general": "Phonons at a few wavevectors are calculated with the crystal pulled and pushed, after relaxing it in the chosen functional. Grüneisen's relation gives the expansion, at the volume of 0 K. Further anharmonicity and magnetic disorder are left out. For 50 simple crystals at 300 K, PBEsol and r²SCAN were typically 5–10% off measurement, and one time in ten a quarter off (Adachi, 2009; Corruccini and Gniewek, 1961; others). The DFT code gives the forces and stresses. Our own scripts take the compliance and the phonons by finite differences, and sum over the modes. Learned potentials, on structures that they relaxed, usually guide the choice of wavevectors and swelling."}, "values": {"mean_linear_thermal_expansion_at_300_K_by_r²SCAN_in_10⁻⁶/K": null, "mean_linear_thermal_expansion_from_300_to_1000_K_by_r²SCAN_in_10⁻⁶/K": null, "mean_Grüneisen_parameter_at_300_K_by_r²SCAN": null, "thermal_pressure_coefficient_at_300_K_by_r²SCAN_in_MPa/K": null, "Reuss_bulk_modulus_at_300_K_by_r²SCAN_in_GPa": null, "heat_capacity_at_constant_pressure_at_300_K_by_r²SCAN_in_J/(K·mol_of_atoms)": null, "volume_at_300_K_with_vibrations_by_r²SCAN_in_Å³_per_atom": null, "mean_linear_thermal_expansion_at_300_K_in_the_full_quasi-harmonic_approximation_by_r²SCAN_in_10⁻⁶/K": null, "share_of_the_positive_part_of_the_expansion_at_300_K_that_modes_with_a_negative_Grüneisen_parameter_cancel_by_r²SCAN_in_%": null}, "structure": {"cell": {"a": 2.814, "c": 4.538}, "sites": [["Cr", "2c", "1/3", "2/3", 0.25], ["H", "2a", 0, 0, 0]], "relaxed_in": "r²SCAN", "starting_structure": "a calculated one from the Alexandria database"}, "notes_on_the_results": {"notes": ["Thermal expansion, quasi-harmonic to first order, in the DFT code with r²SCAN. The expansion isn't settled, since in at least one of its runs a moment ended 0.3 μB from its value in the relaxed crystal, because either the moments are delicate or that run settled in another magnetic state."]}, "run_times": {"this_calculation": ["The learned potential PET-OMat, relaxation, and quasi-harmonic phonons in supercells (4-atom unit cell): 29 s on 4 vCPUs (Intel Xeon).", "r²SCAN single point, 12 runs (8 atoms, 2,160 k-points, spin-polarised): 6 to 51 s each on 16 vCPUs, summing to 3.4 min.", "Together these used 57 vCPU-minutes."]}}